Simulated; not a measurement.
{"formula": "Sr2IrAgC", "space_group": "P4/mmm", "property": "Mössbauer parameters", "of": {"nucleus": "193Ir"}, "method": {"name": "r²SCAN", "program": "dft", "known_error": "These runs use's own PAW data, which differ from the ground state's."}, "notes": ["Spin–orbit coupling is left out, which can move the gradients at and beside Ir. In our tests it moved some heavy elements' by next to nothing, and Bi's in Bi₂Se₃ by over half."], "structure": {"cell": {"a": 5.514, "c": 3.848}, "sites": [["Sr", "2e", 0, 0.5, 0.5], ["Ir", "1a", 0, 0, 0], ["Ag", "1c", 0.5, 0.5, 0], ["C", "1b", 0, 0, 0.5]], "relaxed_in": "r²SCAN", "starting_structure": "a calculated one from the Alexandria database"}, "values": {"sites": {"Ir": {"isomer_shift_mm_per_s": 1.75, "quadrupole_splitting_mm_per_s": -13.84, "Vzz_1e21_V_per_m2": -89.8, "asymmetry": 0, "Vzz_axis": "along c (towards a neighbouring C)"}}}, "ground_state": {"method": "r²SCAN", "program": "dft", "energy_above_hull_meV_per_atom": 13, "magnetic_order": "none"}, "notes_on_the_results": {"notes": ["The parameters are for atoms at rest. Velocities are for the γ ray of 73 keV. The splitting has the sign of eQVzz, for the ground level's tabulated quadrupole moment Q of +751 mb (Stone, IAEA, INDC(NDS)-0833, 2021).", "By Löwdin's projections in the DFT code, Ir's d orbitals hold 7.83 electrons, and dxy + dx²−y² − (dxz + dyz)/2 − dz² is +0.78, with z along the axis of Vzz. These counts move charge from anions to cations, so they compare only between sites with like neighbours, and to about 0.03 electron. A positive imbalance makes Vzz more positive, but uneven p orbitals, which aren't counted, often outweigh it.", "The isomer shift is against Ir metal, from the density at the nucleus by a straight line that is fitted to the measured shifts of 7 sites. So few sites make the known error itself unsure, and five of them are complex ions, which we calculated in salts of our own choice."]}, "run_times": {"this_property": ["r²SCAN single point with electric field gradients (5 atoms, 3,388 k-points): 29 s on 4 vCPUs (Intel Xeon).", "r²SCAN single point with electric field gradients on a coarser k-mesh as a check (5 atoms, 1,536 k-points): 48 s on 4 vCPUs (Intel Xeon).", "r²SCAN single point (5 atoms, 784 k-points): 14 s on 4 vCPUs (AMD EPYC).", "Together these used 6.1 vCPU-minutes."]}}